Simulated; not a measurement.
{"formula": "La2Rh3Ge5", "space_group": "Ibam", "property": "relaxed structure and formation energy", "method": {"name": "r²SCAN", "program": "dft", "known_error": "On alloys and other crystals with few anions or none in our tests, it missed measured formation enthalpies by 0.05 eV per atom and volumes by 1.5% on average. Its competing phases and elements may have used any of our builds. Put on one zero, their energies agreed within 0.13 meV per atom in nine of ten, but about one magnetic run in fifty ended in another state."}, "notes": ["The hull is built from a list of measured and predicted phases of these elements, in the same method. Most of those were relaxed by a learned potential and then loosely by DFT, which in a few left the potential's cell as it was.", "In our tests the cohesive energies of 22 transition metals missed by 0.4 eV per atom on average, and a compound carries its elements' errors in proportion.", "The states at the Fermi level are averaged over about 0.1 eV.", "A label such as Rh1 counts that element's sites, in the structure's order.", "The formation energy is relative to double hcp La, fcc Rh and diamond Ge.", "Our list of phases has no other structure of this formula, so none was compared."], "caution": "Some of these results are doubtful; see the notes after them.", "values": {"formation_energy_eV_per_atom": -0.889, "energy_above_hull_meV_per_atom": 0, "cohesive_energy_eV_per_atom": 5.25, "band_gap_eV": 0.0, "states_at_fermi_level_per_eV_per_atom": 0.45, "unenhanced_sommerfeld_coefficient_mJ_per_K2_per_mol_of_atoms": 1.06, "density_g_per_cm3": 8.36, "volume_Å3_per_atom": 18.86, "magnetic_order": "antiferromagnetic", "kind_of_order_is_decided_in_this_method": false, "net_moment_μB_per_formula_unit": 0.0, "dimensions_of_bonding": 3, "is_polar": false, "nearest_neighbours_Å": {"Rh–Ge": 2.45, "La–Ge": 3.06}, "neighbours": {"La": "10 Ge at 3.06 to 3.34 Å and 7 Rh at 3.22 to 3.54 Å", "Rh1": "6 Ge (4 at 2.52 and 2 at 2.75 Å), 2 Rh at 3.05 Å and 4 La at 3.51 Å", "Rh2": "5 Ge (1 at 2.45, 2 at 2.49 and 2 at 2.54 Å) and 5 La at 3.22 to 3.54 Å", "Ge1": "4 Rh at 2.54 Å, 2 Ge at 3.05 Å and 4 La at 3.24 Å", "Ge2": "3 Rh (2 at 2.49 and 1 at 2.75 Å), 2 Ge at 2.67 Å and 4 La (2 at 3.30 and 2 at 3.32 Å) [2 more Ge at 3.05 Å]", "Ge3": "3 Rh (1 at 2.45 and 2 at 2.52 Å), 2 Ge at 2.67 Å and 4 La (1 at 3.06, 2 at 3.28 and 1 at 3.34 Å)"}, "lowest_mixture_of_other_formulas": [{"formula": "LaRhGe3", "space_group": "I4mm", "share_of_atoms": 0.5, "formation_energy_eV_per_atom": -0.799, "structure_is_from": "the Materials Project"}, {"formula": "LaRh2Ge2", "space_group": "I4/mmm", "share_of_atoms": 0.5, "formation_energy_eV_per_atom": -0.967, "structure_is_from": "the Materials Project"}], "energy_above_that_mixture_meV_per_atom": -6}, "structure": {"cell": {"a": 10.168, "b": 12.175, "c": 6.093}, "sites": [["La", "8j", 0.232, 0.3679, 0], ["Rh", "4a", 0, 0, 0.25], ["Rh", "8j", 0.1084, 0.6397, 0], ["Ge", "4b", 0.5, 0, 0.25], ["Ge", "8g", 0, 0.2259, 0.25], ["Ge", "8j", 0.1553, 0.1012, 0]], "relaxed_in": "r²SCAN", "before_relaxation": {"source": "a calculated one from the Open Quantum Materials Database", "space_group": "C2/c", "cell": {"a": 11.824, "b": 12.281, "c": 6.072, "beta": 120}, "sites": [["La", "8f", 0.2316, 0.1342, 0.2323], ["Rh", "4e", 0, 0.5012, 0.25], ["Rh", "8f", 0.1042, 0.1407, 0.6132], ["Ge", "4e", 0, 0.0045, 0.25], ["Ge", "4e", 0, 0.2762, 0.25], ["Ge", "4e", 0, 0.7177, 0.25], ["Ge", "8f", 0.162, 0.4013, 0.1635]]}}, "measured": ["The measured Sommerfeld coefficient is about 20 mJ/K² per mole of formula units, by relaxation calorimetry, on a polycrystal (Anand et al., arXiv:0808.2896, 2008)."], "notes_on_the_results": {"notes": ["DFT reaches this structure both by itself and after a learned potential has taken the relaxation's first steps. No distortion of lower symmetry was looked for, except any that an order of spins or orbitals brings, so the crystal may be unstable against one.", "The crystal's relaxation began in space group C2/c with 20 atoms in the primitive cell, and ended within 0.03 Å of the higher symmetry of space group Ibam.", "The relaxed crystal is itself among the listed phases, one from the Materials Project, and the Materials Project or the COD lists a sample in that entry's space group, which needn't be the relaxed crystal's.", "The magnetic order is undecided, since the lowest states are too close to rank with confidence. DFT often gives a metal weak moments that the real one lacks, so this one's may not be real."]}, "run_times": {"relaxation_and_ground_state": ["The learned potential PET-MAD, first guess at the structure, which DFT may not use (20 atoms): 16 s on 4 vCPUs (AMD EPYC).", "r²SCAN single point, 3 runs (20 atoms): from 64 s (96 k-points, light settings) to 79 s (32 k-points, spin-polarised) on 4 vCPUs (Intel Xeon), summing to 3.7 min.", "r²SCAN single point, 10 runs: from 13 s (20 atoms, 96 k-points, spin-polarised, light settings) to 7.8 min (40 atoms, 54 k-points, spin-polarised, light settings) on 16 vCPUs, summing to 14 min.", "r²SCAN relaxation, 5 runs: from 41 s (20 atoms, 45 k-points, spin-polarised, 6 steps) to 6.9 min (40 atoms, 128 k-points, spin-polarised, 3 steps) on 16 vCPUs (Intel Xeon), summing to 12 min.", "r²SCAN single point with band energies (40 atoms, 128 k-points, bands at 197 k-points, spin-polarised): 9.1 min on 16 vCPUs (Intel Xeon).", "Together these used 9.7 vCPU-hours."]}}